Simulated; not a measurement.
{"formula": "Cr5Mn", "space_group": "Cmmm", "property": "relaxed structure and formation energy", "method": {"name": "r²SCAN", "program": "dft", "known_error": "On magnetic metals in our tests, it missed measured formation enthalpies by 0.08 eV per atom and volumes by 2% on average. Its competing phases and elements may have used any of our builds. Put on one zero, their energies agreed within 0.13 meV per atom in nine of ten, but about one magnetic run in fifty ended in another state."}, "notes": ["A learned potential took the relaxation's first steps, and DFT finished it. No distortion of lower symmetry was looked for, except any that an order of spins or orbitals brings, so the crystal may be unstable against one.", "The hull is built from a list of measured and predicted phases of these elements, in the same method. Most of those were relaxed by a learned potential and then loosely by DFT, which in a few left the potential's cell as it was.", "In our tests the cohesive energies of 22 transition metals missed by 0.4 eV per atom on average, and a compound carries its elements' errors in proportion.", "The states at the Fermi level are averaged over about 0.1 eV.", "A label such as Cr1 counts that element's sites, in the structure's order.", "The formation energy is relative to antiferromagnetic bcc Cr and antiferromagnetic δ-Mn (lower in r²SCAN than its usual form).", "Our list of phases has no other structure of this formula, so none was compared.", "r²SCAN puts the magnetic metals Cr, Fe and Co too low in energy beside many of their compounds, so one that has been made can seem unstable, most of all where that element is among its competing phases. In our tests, the formation energies of CoSb, Co₂P, Zr₂Co, HfCo₂, FeGe, FeSi and Cr₃Si lay about 0.1 to 0.2 eV per atom above measured ones, but those of Pt's alloys with Cr or Fe (CrPt₃, FePt, FePt₃ and Fe₃Pt) lay about as far below.", "r²SCAN can give a metal moments that are too large, or that the real one lacks, and can choose the wrong order.", "r²SCAN's large moments on Cr made several metals' volumes over 5% too large in our tests."], "values": {"formation_energy_eV_per_atom": 0.028, "energy_above_hull_meV_per_atom": 28, "cohesive_energy_eV_per_atom": 3.42, "band_gap_eV": 0.0, "states_at_fermi_level_per_eV_per_atom": 0.45, "unenhanced_sommerfeld_coefficient_mJ_per_K2_per_mol_of_atoms": 1.07, "density_g_per_cm3": 6.56, "volume_Å3_per_atom": 13.28, "magnetic_order": "ferrimagnetic", "kind_of_order_is_decided_in_this_method": true, "net_moment_μB_per_formula_unit": 0.93, "dimensions_of_bonding": 3, "is_polar": false, "nearest_neighbours_Å": {"Cr–Cr": 2.58, "Cr–Mn": 2.58}, "neighbours": {"Cr1": "10 Cr (4 at 2.58, 2 at 2.98 and 4 at 2.99 Å) and 4 Mn at 2.58 Å", "Cr2": "12 Cr (6 at 2.58 and 6 at 2.97 to 2.99 Å) and 2 Mn at 2.59 Å", "Cr3": "12 Cr (8 at 2.58, 2 at 2.98 and 2 at 2.99 Å) and 2 Mn at 2.98 Å", "Mn": "12 Cr (4 at 2.58, 4 at 2.59 and 4 at 2.98 Å) and 2 Mn at 2.98 Å"}, "lowest_mixture_of_other_formulas": [{"formula": "Cr", "share_of_atoms": 0.833}, {"formula": "Mn", "share_of_atoms": 0.167}], "energy_above_that_mixture_meV_per_atom": 28}, "structure": {"cell": {"a": 4.226, "b": 12.667, "c": 2.976}, "sites": [["Cr", "2a", 0, 0, 0], ["Cr", "4i", 0, 0.3324, 0], ["Cr", "4j", 0, 0.1664, 0.5], ["Mn", "2c", 0.5, 0, 0.5]], "relaxed_in": "r²SCAN", "before_relaxation": {"source": "a calculated one from the Alexandria database", "space_group": "Cmmm", "cell": {"a": 4.032, "b": 12.118, "c": 2.855}, "sites": [["Cr", "2a", 0, 0, 0], ["Cr", "4i", 0, 0.3328, 0], ["Cr", "4j", 0, 0.1653, 0.5], ["Mn", "2c", 0.5, 0, 0.5]]}}, "run_times": {"relaxation_and_ground_state": ["The learned potential PET-OMat, first guess at the structure, which DFT may not use (6 atoms): 15 s on 4 vCPUs (Intel Xeon).", "r²SCAN single point (6 atoms, 120 k-points, spin-polarised): 1.8 min on 4 vCPUs (AMD EPYC).", "r²SCAN relaxation, 5 runs (spin-polarised): from 12 s (6 atoms, 560 k-points, 8 steps) to 25 s (12 atoms, 252 k-points, 8 steps) on 16 vCPUs (AMD EPYC), summing to 92 s.", "r²SCAN single point, 37 runs (spin-polarised): from 9 s (6 atoms, 384 k-points, light settings) to 31 s (12 atoms, 192 k-points, light settings) on 4 vCPUs, summing to 12 min.", "r²SCAN single point, 6 runs (12 atoms, spin-polarised): from 8 s to 24 s (both of those: 192 k-points, light settings) on 16 vCPUs, summing to 77 s.", "r²SCAN single point with band energies (6 atoms, 1,080 k-points, bands at 432 k-points, spin-polarised): 17 s on 16 vCPUs (Intel Xeon).", "Together these used 1.8 vCPU-hours."]}}